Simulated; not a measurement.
{"step": "AlH3(N(CH3)3)* → AlH3* + N(CH3)3*", "covered_by": "Cl*, 6 in the cell, or 6.6 a nm²", "face": "CoAl(110)", "about": "Part of a network of reactions for the thermal atomic layer deposition of CoAl on itself. The slab was cut from the crystal at rev-vdW-DF2's lattice (a = 2.839 Å), and is 6.2 Å thick, with its lowest 50% of atoms held and Al and Co outermost. It's the face that NiAl and RhAl have lowest in rev-vdW-DF2, and its surface energy is 5% above that of CoAl's own lowest, (210), at the middle of the film's range of chemical potentials. In rev-vdW-DF2's tests of this slab with Cl, CO and an adatom, a finer k-mesh than the energies' moved an energy of adsorption by up to 0.02 eV (0.8%), a wider cell (where the site was the same) by 0.006 eV (0.3%), and more held layers by 0.04 eV (1.9%), where the percentages are of those energies' mean size. The clean slab has no moment in rev-vdW-DF2, but r²SCAN+rVV10 has a magnetic state that is 41 meV an atom lower, which isn't used.", "method": "Plane-wave PAW DFT in our DFT code. rev-vdW-DF2 made the structures and vibrations, from starts that learned potentials proposed, and r²SCAN+rVV10, optB88-vdW and RPBE are single points on those structures. optB88-vdW is close kin to rev-vdW-DF2, so their agreement shows little. RPBE has no dispersion, so it binds large fragments too weakly, to the slab and to each other. A star marks what is adsorbed. Energies are electronic, with no zero-point energy unless they say so. PET-MAD ran with D3 dispersion. The slab is Al32Co32, with its lowest 32 atoms held, in a cell of 0.91 nm² by 25 Å, with a dipole correction. Its k-mesh is 2×2 shifted for structures and 3×3 shifted for energies, which are extrapolated from a Gaussian smearing of 0.2 eV. Each energy had a search for lower electronic states. rev-vdW-DF2's also tested for a magnet, and the other methods have spin only where it found one. In a bond or a structure the slab's atoms are marked (s) and the layer's (l), and z is from the slab's highest atom under the layer alone. Atoms count as bonded within 1.22 times the sum of their covalent radii plus 0.1 Å, and hollows of different stacking aren't told apart. Wavenumbers are with the slab held still, so by the reduced mass the stretch of a bond to one of its atoms is too low, by up to about half where that atom is much the lighter. The layer is held still too, so the stretch of a heavy atom's bond to one of its light atoms can be several times too low. The layer's copies are spectators, and whatever the equation names is added to them. Every structure has that same count, which stay whole on the slab but are arranged anew, and its energy is taken against the layer alone, as its own search arranged it, which needn't be the lowest way. What is added can squeeze the spectators into the rest of a small cell, which can cost more than on a wide face at this coverage. Only a metal atom that is added, bare or in a complex, may bond to spectators, and not if one of its ligands is their like. Any other bond to one counts as another species, and so as another step. Whether such a layer would form, or last at a process's temperature, isn't tested here. Each reactant and product is at its lowest found, in a cell of its own with the whole layer. But AlH3(N(CH3)3)* was sought by landing the free molecule, so a lower form may lie behind a barrier. A path may pass through such a form, and the values still count from the given one.", "the_layer_alone_in_rev-vdW-DF2": {"copies_by_their_bonds": {"Cl to 2 Al and 1 Co": 2, "Cl to 1 Al and 2 Co": 2, "Cl to 1 Al and 1 Co": 2}}, "search": "The learned potential PET-MAD began 36 scans and 80 guesses with the bonds half made, tried tops in 128 further arrangements of the spectators, and refined the lowest. A further search put DFT's top on the clean face among the spectators. DFT tried only the lowest few paths, and a lower one may exist. Moves between sites, of the spectators too, are taken to be faster than the step.", "known_errors": ["Against 15 barriers of small molecules on Ru, Rh, Ir and NiAl, derived from measurements (three are those of functionals that match molecular beams, one of them RPBE), the mean absolute error was 0.41 eV (46% of the mean size) in rev-vdW-DF2, 0.50 (55%) in r²SCAN+rVV10, 0.35 (39%) in optB88-vdW and 0.16 (18%) in RPBE. On average rev-vdW-DF2 put the 7 from the gas 0.56 eV (77%) too low, the 5 splittings on the surface 0.29 eV (31%) too low and the 3 recombinations 0.28 eV (22%) too high. In rev-vdW-DF2, 29 differences between them of over 0.2 eV (0.87 on average) were 58% off, and 86% had the right sign. So rev-vdW-DF2 missed our pass mark (0.2 eV and 25%, with differences under 50% off and 85% right in sign). RPBE met it. Trends between faces are barely tested. No measured case had a halogen, a precursor or a large ligand, or was on Mo or a silicide.", "In all 26 whole reactions that were checked against tabulated enthalpies (of metal halides, carbonyls and RuO₄), all four methods put the way from the gaseous precursor to the film too far uphill, by a mean 1.6 to 1.9 eV a molecule (47% to 57% of the mean size). Their spread doesn't show this error, and how it's shared among the steps is unknown.", "That check is of clean faces. Among spectators only two values were checked, water's binding among O on Ru and CO's barrier to burning among O on Rh (with 0.44 of a layer, against the measured 0.5), and the mean absolute error was 0.18 eV (20% of the mean size) in rev-vdW-DF2, 0.33 (37%) in r²SCAN+rVV10, 0.18 (21%) in optB88-vdW and 0.27 (30%) in RPBE. These are too few for a pass.", "A lower arrangement may exist. A fragment that is no step's reactant has seldom had such a start.", "Of 161 random states and tops on covered faces, a search twice as long from another seed found one lower by over 0.1 eV for 29 (18%), by 1.12 eV at most, and only a higher one for 25. It found one for 1 of the 2 that had none.", "In 14 random cases with no spin in the narrower cells, VASP's r²SCAN+rVV10 gave the saddles' heights over their two ends within 0.008 eV of this program's on average (1.0% of their mean size), and 0.04 eV at worst."], "outcome": "In DFT a rough band between a minimum of the reactants and one of the products showed no saddle above both, so the top is the highest minimum on it.", "top_above_the_reactants_eV": {"covered": {"rev-vdW-DF2": 0.97, "r²SCAN+rVV10": 1.1, "optB88-vdW": 1.01, "RPBE": 0.64, "range": "0.46 eV, 49% of their mean size (0.13 eV without RPBE)"}, "clean": {"rev-vdW-DF2": 0.77, "r²SCAN+rVV10": 0.88, "optB88-vdW": 0.76, "RPBE": 0.59}}, "top_above_the_free_molecule_eV": {"covered": {"rev-vdW-DF2": -1.78, "r²SCAN+rVV10": -1.98, "optB88-vdW": -1.72, "RPBE": -0.9, "range": "1.08 eV, 68% of their mean size (0.26 eV without RPBE)", "signs": "agree"}, "clean": {"rev-vdW-DF2": -2.67, "r²SCAN+rVV10": -3.04, "optB88-vdW": -2.53, "RPBE": -1.88}}, "rise_of_the_top_from_the_clean_face_eV": {"rev-vdW-DF2": 0.89, "r²SCAN+rVV10": 1.06, "optB88-vdW": 0.81, "RPBE": 0.99, "range": "0.25 eV, 27% of their mean size (0.25 eV without RPBE)", "signs": "agree"}, "entrance": "PET-MAD pressed the molecule through the layer onto the slab and lifted it off in several ways, and DFT relaxed only the highest point of the lowest one or two, with the height of its centre held and springs that keep its bonds from stretching far, which can raise it. A point whose layer then moved by over 0.8 Å is passed over, so the easiest way in may be lower. It lay 3.4 Å from the slab, and at -0.40 eV against the free molecule in rev-vdW-DF2. So no clear barrier over the gas was seen, but the potential may hide one further in.", "rates": {"about": "By transition-state theory, at kT/h over the highest in free energy of the top and the two sides, with no tunnelling, diffusion or count of equivalent paths. Where two fragments meet, a constant is per site, and is to be multiplied by both coverages. The adsorbate's atoms vibrate harmonically on a rigid slab, with imaginary modes and those under 50 cm⁻¹ raised to that, which understates the entropy of what is loosely bound. They leave out the layer's own vibrations and the entropy of its arrangements. The products apart have no energy here, so no rise to them is counted.", "°C": [200, 300, 400], "forward": {"rev-vdW-DF2_zero_point_change_to_the_top_eV": -0.14, "rev-vdW-DF2_prefactor_over_the_top_at_300_°C_per_s": "1.9e+15", "log10_rate_constant_per_s": {"rev-vdW-DF2": [6.2, 8.0, 9.2], "r²SCAN+rVV10": [4.9, 6.9, 8.3], "optB88-vdW": [5.8, 7.6, 8.9], "RPBE": [9.7, 10.9, 11.7], "range": [4.8, 4.0, 3.4], "range_without_RPBE": [1.3, 1.1, 0.9]}}, "from_the_gas": {"about": "Of an ideal gas that is trapped at every collision, and then either leaves or takes this step, on 15 sites a nm². It assumes a free way to where the path begins, which may be a ready hole in the layer, so the real chance may be orders of magnitude lower.", "collisions_per_site_and_s_at_10_Pa": [8600.0, 7800.0, 7200.0], "log10_chance_per_collision_if_the_way_in_is_free": {"rev-vdW-DF2": [0.0, 0.0, 0.0], "r²SCAN+rVV10": [0.0, 0.0, 0.0], "optB88-vdW": [0.0, 0.0, 0.0], "RPBE": [0.0, 0.0, 0.0], "range": [0.0, 0.0, 0.0], "range_without_RPBE": [0.0, 0.0, 0.0]}}}, "in_rev-vdW-DF2": {"apart": {"AlH3(N(CH3)3)*": "Al to 2 Al and 2 Co; H to 1 Co (×2); H to 1 Al; Al to a spectator's Cl"}, "along_the_path": {"before": {"eV_against_the_top_on_the_structures_mesh": -0.74, "parting_Al1–N6_Å": 2.01, "bonded": "Al to 2 Al and 2 Co; H to 1 Co (×2); H to 1 Al"}, "top": {"eV_against_the_top_on_the_structures_mesh": 0.0, "parting_Al1–N6_Å": 4.65, "bonded": "Al to 2 Al and 2 Co; H to 1 Co (×2)"}, "after": {"eV_against_the_top_on_the_structures_mesh": 0.0, "parting_Al1–N6_Å": 4.65, "bonded": "Al to 2 Al and 2 Co; H to 1 Co (×2)"}}, "at_the_top": {"bonds_to_the_slab_Å": {"Al1–Co(s)": [2.36, 2.36], "Al1–Al(s)": [2.79, 2.81], "H15–Co(s)": [1.53], "H16–Co(s)": [1.52]}, "own_bonds_Å": {"C2–N6": 1.45, "N6–C7": 1.45, "N6–C11": 1.45, "Al1–H15": 1.88, "Al1–H16": 1.88, "Al1–H17": 1.58}, "bader_charge_e": 0.53, "bader_charges_e": {"Al1": 1.97, "C2": 0.34, "N6": -0.95, "C7": 0.34, "C11": 0.34}, "work_function_eV": {"the_layer_alone": 5.31, "with_it": 4.9}, "wavenumbers_cm-1": "28 42 54 64 82 88 130 198 251 265 268 308 311 317 329 414 416 451 528 816 898 909 1030 1032 1036 1080 1081 1143 1263 1264 1390 1391 1424 1425 1425 1432 1443 1455 1457 1798 1815 1913 2807 2810 2823 2961 2965 2970 3009 3011 3018", "to_the_nearest_spectators_Å": ["H16–Cl(l) 2.72", "H15–Cl(l) 2.74", "N6–Cl(l) 3.27"], "structure_Å": "Al1 0.00 0.00 1.76; C2 3.00 1.44 4.84; H3 1.99 1.38 4.41; H4 3.50 2.32 4.42; H5 2.90 1.59 5.94; N6 3.74 0.24 4.51; C7 3.06 -0.97 4.95; H8 2.98 -1.02 6.06; H9 2.05 -1.00 4.53; H10 3.61 -1.85 4.60; C11 5.11 0.30 5.00; H12 5.66 -0.60 4.67; H13 5.62 1.19 4.60; H14 5.16 0.34 6.11; H15 1.04 1.51 1.33; H16 -0.95 -1.56 1.32; H17 -0.04 0.00 3.34; Al(s) -1.65 1.18 -0.14; Al(s) 1.70 -1.21 -0.13; Co(s) 0.88 1.10 -0.13; Co(s) -0.84 -1.13 -0.14; Cl(l) -1.65 -4.14 1.85; Cl(l) 1.69 4.12 1.85; Cl(l) 4.84 1.66 1.78"}}, "doubts": ["Some of these results are doubtful; see the notes after them."], "notes_on_the_results": {"doubts": ["On PET-MAD 21 of 112 starts of AlH3(N(CH3)3)* on the clean face broke up, so it may split as it lands. Its state is only the lowest that stayed whole."]}, "run_times": ["a search for a fragment's layers with the learned potential PET-MAD (80 atoms): 1,915 s on 16 vCPUs (AMD EPYC).", "anneals by molecular dynamics, and relaxations with a learned potential, and not DFT (70 atoms): 101 s on one shared H100.", "relaxations with a learned potential, and not DFT (70 atoms): 1 s on one shared H100.", "rev-vdW-DF2 relaxation of a slab in our DFT code, 5 runs (70 atoms): 36 to 226 s each on 16 vCPUs (AMD EPYC, Intel Xeon).", "rev-vdW-DF2 single point on a slab in our DFT code, with a search for lower electronic states, 4 runs (70 to 87 atoms): 26 to 773 s each on 16 vCPUs (AMD EPYC, Intel Xeon).", "a search for a fragment's poses with the learned potential PET-MAD (81 atoms): 1,030 s on 16 vCPUs (AMD EPYC).", "a search for a step's saddles with the learned potential PET-MAD, 3 runs (81 to 87 atoms): 885 to 4,603 s each on 16 vCPUs (AMD EPYC, Intel Xeon).", "a search for a fragment's poses among spectators with the learned potential PET-MAD (87 atoms): 612 s on 16 vCPUs (AMD EPYC).", "rev-vdW-DF2 search for a saddle and its ends in our DFT code, with the learned potential PET-MAD choosing the steps (87 atoms): 777 s on 16 vCPUs (AMD EPYC).", "r²SCAN+rVV10 single point on a slab in our DFT code, with a search for lower electronic states, 2 runs (70 to 87 atoms): 83 to 130 s each on 16 vCPUs (AMD EPYC).", "optB88-vdW single point on a slab in our DFT code, with a search for lower electronic states, 2 runs (70 to 87 atoms): 34 to 36 s each on 16 vCPUs (AMD EPYC).", "RPBE single point on a slab in our DFT code, with a search for lower electronic states, 2 runs (70 to 87 atoms): 25 to 74 s each on 16 vCPUs (AMD EPYC, Intel Xeon).", "rev-vdW-DF2 force constants of an adsorbate by finite differences in our DFT code, 3 runs (87 atoms): 393 to 417 s each on 16 vCPUs (AMD EPYC)."]}